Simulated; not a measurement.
{"formula": "BiSc3(BO3)4", "space_group": "R32", "property": "refractive index and optical absorption", "method": {"name": "r²SCAN by independent particles, moved to HSE06's gap, without excitons, local fields, phonons or spin–orbit coupling", "program": "dft", "known_error": "In our tests on 54 crystals with direct gaps over 1.2 eV, it missed the refractive index measured below the gap by 3% on average, while Abbe numbers were about a quarter too high, and absorption near the edge was often only half the measured."}, "notes": ["If p, d or f levels of Bi form a band edge, spin–orbit coupling mixes them, which can brighten a weak or forbidden transition, though not one that parity forbids.", "The onsets share the error of HSE06's gap. In our tests on 56 compounds of Tl, Pb or Bi, HSE06 without spin–orbit coupling missed the measured gap by 0.5 eV on average, and was usually too wide.", "Coordinates of k are in the reciprocal axes of the conventional cell.", "The remaining notes are on the crystal's structure and ground state.", "With spin–orbit coupling a gap in r²SCAN is usually too narrow, so it needn't be nearer the real one than the gap without."], "caution": "Some of these results are doubtful; see the notes after them.", "values": {"refractive_index_at_long_wavelengths": 1.91, "electronic_permittivity": 3.65, "refractive_index_at_589_nm": 1.95, "refractive_index_at_589_nm_by_polarisation": {"across c": 1.97, "along c": 1.9}, "birefringence_at_long_wavelengths": 0.068, "birefringence_at_589_nm": 0.072, "abbe_number": 36, "onset_of_direct_absorption_at_1_per_μm_eV": 5.37, "onset_above_band_gap_eV": 0.14, "onset_of_direct_absorption_at_10_per_μm_eV": 5.61, "direct_absorption_at_589_nm_per_μm": 0, "efficiency_of_an_ideal_solar_cell_0.5_μm_thick_by_direct_absorption_percent": 0.0}, "structure": {"cell": {"a": 9.813, "c": 7.91}, "sites": [["Bi", "3a", 0, 0, 0], ["Sc", "9d", 0.5478, 0, 0], ["B", "3b", 0, 0, 0.5], ["B", "9e", 0.4525, 0, 0.5], ["O", "9e", 0.5921, 0, 0.5], ["O", "9e", 0.8597, 0, 0.5], ["O", "18f", 0.019, 0.2108, 0.179]], "relaxed_in": "r²SCAN", "starting_structure": "a calculated one from the Alexandria database"}, "ground_state": {"method": "r²SCAN", "program": "dft", "energy_above_hull_meV_per_atom": 0, "magnetic_order": "none"}, "notes_on_the_results": {"notes": ["Every transition is moved up by 0.92 eV, which makes the least direct gap 5.37 eV, as in HSE06. The band gap in HSE06 is 5.23 eV, and without phonons nothing is absorbed between the two.", "The transition across r²SCAN's least direct gap, at a point near k = (0, 1, 0.11), is weak: its Kane energy 2|p|²/m is 0.36 eV, as a mean over polarisations (0.55 across c and 0.00 along c). The first transition at that point whose mean Kane energy is 1 eV or more lies 0.38 eV higher.", "The polarisations' onsets lie close together: their spread, from where one reaches 1 per μm to where all do, is 0.07 eV.", "Up to 12 eV, the mean ε₂, smoothed, has a peak of 5.4 at 7.3 eV.", "Spin–orbit coupling, which is left out, narrows the least direct gap by 1.19 eV, and may move the onsets by as much.", "The remaining notes are on the crystal's structure and ground state.", "Without spin–orbit coupling, a wide gap in r²SCAN of an oxide of Bi is typically within about 10% of the measured edge of absorption."]}, "run_times": {"this_property": ["HSE06 single point with band energies (20 atoms, 3×3×3 k-mesh, bands at 4 k-points): 26 s on 16 vCPUs (AMD EPYC).", "r²SCAN single point with independent-particle optics, 2 runs (20 atoms, 100 k-points): 23 s (1 k-point for the optics, 47 empty bands) and 3.5 min (67 empty bands) on 4 vCPUs (AMD EPYC).", "Together these used 22 vCPU-minutes."]}}